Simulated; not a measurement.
{"formula": "CoPtZn6", "space_group": "Fmmm", "property": "relaxed structure and formation energy", "method": {"name": "r²SCAN", "program": "dft", "known_error": "On magnetic metals in our tests, it missed measured formation enthalpies by 0.08 eV per atom and volumes by 2% on average. Its competing phases and elements may have used any of our builds. Put on one zero, their energies agreed within 0.13 meV per atom in nine of ten, but about one magnetic run in fifty ended in another state."}, "notes": ["A learned potential took the relaxation's first steps, and DFT finished it. No distortion of lower symmetry was looked for, except any that an order of spins or orbitals brings, so the crystal may be unstable against one.", "The values with spin–orbit coupling rest on a further run, with no atom moved and the spins started along c. All the others leave it out.", "The hull is built from a list of measured and predicted phases of these elements, in the same method. Most of those were relaxed by a learned potential and then loosely by DFT, which in a few left the potential's cell as it was.", "In our tests the cohesive energies of 22 transition metals missed by 0.4 eV per atom on average, and a compound carries its elements' errors in proportion.", "The states at the Fermi level are averaged over about 0.1 eV.", "A label such as Zn1 counts that element's sites, in the structure's order.", "The formation energy is relative to ferromagnetic fcc Co (lower in r²SCAN than its usual form), fcc Pt and hcp Zn.", "Our list of phases has no other structure of this formula, so none was compared.", "r²SCAN puts the magnetic metals Cr, Fe and Co too low in energy beside many of their compounds, so one that has been made can seem unstable, most of all where that element is among its competing phases. In our tests, the formation energies of CoSb, Co₂P, Zr₂Co, HfCo₂, FeGe, FeSi and Cr₃Si lay about 0.1 to 0.2 eV per atom above measured ones, but those of Pt's alloys with Cr or Fe (CrPt₃, FePt, FePt₃ and Fe₃Pt) lay about as far below.", "r²SCAN can give a metal moments that are too large, or that the real one lacks, and can choose the wrong order."], "structure": {"cell": {"a": 5.752, "b": 6.944, "c": 10.957}, "sites": [["Co", "4a", 0, 0, 0], ["Pt", "4b", 0, 0, 0.5], ["Zn", "8i", 0, 0, 0.2486], ["Zn", "16j", 0.25, 0.25, 0.1209]], "relaxed_in": "r²SCAN", "before_relaxation": {"source": "a calculated one from the Alexandria database", "space_group": "Fmmm", "cell": {"a": 5.581, "b": 7.502, "c": 10.693}, "sites": [["Co", "4a", 0, 0, 0], ["Pt", "4b", 0, 0, 0.5], ["Zn", "8i", 0, 0, 0.2427], ["Zn", "16j", 0.25, 0.25, 0.1198]]}}, "values": {"formation_energy_eV_per_atom": -0.166, "energy_above_hull_meV_per_atom": 93, "cohesive_energy_eV_per_atom": 2.57, "band_gap_eV": 0.0, "states_at_fermi_level_per_eV_per_atom": 0.27, "unenhanced_sommerfeld_coefficient_mJ_per_K2_per_mol_of_atoms": 0.64, "density_g_per_cm3": 9.81, "volume_Å3_per_atom": 13.67, "magnetic_order": "antiferromagnetic", "kind_of_order_is_decided_in_this_method": true, "net_moment_μB_per_formula_unit": 0.0, "formation_energy_with_spin_orbit_eV_per_atom": -0.159, "band_gap_with_spin_orbit_eV": 0.0, "states_at_fermi_level_with_spin_orbit_per_eV_per_atom": 0.27, "dimensions_of_bonding": 3, "is_polar": false, "nearest_neighbours_Å": {"Co–Zn": 2.61, "Pt–Zn": 2.61, "Zn–Zn": 2.65}, "neighbours": {"Co": "10 Zn (8 at 2.61 and 2 at 2.72 Å) and 2 Pt at 2.88 Å [cuboctahedron]", "Pt": "10 Zn (8 at 2.61 and 2 at 2.75 Å) and 2 Co at 2.88 Å [cuboctahedron]", "Zn1": "10 Zn (4 at 2.65, 4 at 2.67 and 2 at 2.88 Å), 1 Co at 2.72 Å and 1 Pt at 2.75 Å [cuboctahedron]", "Zn2": "2 Co at 2.61 Å, 2 Pt at 2.61 Å and 8 Zn at 2.65 to 2.88 Å [cuboctahedron]"}, "lowest_mixture_of_other_formulas": [{"formula": "Pt2Zn11", "space_group": "I-43m", "share_of_atoms": 0.487, "formation_energy_eV_per_atom": -0.306, "structure_is_by_analogy": true}, {"formula": "Co2Zn3", "space_group": "P4_132", "share_of_atoms": 0.312, "formation_energy_eV_per_atom": -0.069, "structure_is_from": "our own calculations"}, {"formula": "PtZn3", "space_group": "I4/mmm", "share_of_atoms": 0.2, "formation_energy_eV_per_atom": -0.441, "structure_is_from": "the Materials Project"}], "energy_above_that_mixture_meV_per_atom": 93}, "notes_on_the_results": {"notes": ["Its electrons could fill whole bands, but these overlap the next by at least 1.65 eV."]}, "run_times": {"relaxation_and_ground_state": ["The learned potential PET-OMat, first guess at the structure, which DFT may not use (8 atoms): 10 s on 4 vCPUs (AMD EPYC).", "r²SCAN single point, 8 runs: from 10 s (8 atoms, 72 k-points, spin-polarised) to 57 s (32 atoms, 24 k-points, spin-polarised) on 4 vCPUs (Intel Xeon), summing to 3.1 min.", "r²SCAN single point, 15 runs (spin-polarised): from 10 s (16 atoms, 144 k-points, light settings) to 70 s (16 atoms, 576 k-points) on 16 vCPUs, summing to 5.7 min.", "r²SCAN relaxation, 9 runs (spin-polarised): from 18 s (8 atoms, 400 k-points, 5 steps) to 2.5 min (32 atoms, 108 k-points, 10 steps) on 16 vCPUs, summing to 11 min.", "r²SCAN single point with band energies (32 atoms, 288 k-points, bands at 109 k-points, spin-polarised): 2.6 min on 16 vCPUs (Intel Xeon).", "r²SCAN single point with density of states (32 atoms, 63 k-points, 504-point k-mesh for the density of states, spin-polarised): 62 s on 16 vCPUs (Intel Xeon).", "r²SCAN+SOC single point with density of states (32 atoms, 63 k-points, 504-point k-mesh for the density of states): 5.8 min on 16 vCPUs (Intel Xeon).", "Together these used 7.2 vCPU-hours."]}}